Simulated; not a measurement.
{"formula": "Sr2Pt2GaSn3", "space_group": "Cm", "property": "Mössbauer parameters", "of": {"nucleus": "119Sn"}, "method": {"name": "r²SCAN", "program": "dft", "known_error": "In our tests its isomer shifts missed 27 measured ones by 0.12 mm/s on average, and its splittings were typically a quarter off, and too large for tin(II)."}, "notes": ["The parameters are for atoms at rest. Velocities are for the γ ray of 23.87 keV. The splitting has the sign of eQVzz, for the excited level's tabulated quadrupole moment Q of −132 mb (Stone, IAEA, INDC(NDS)-0833, 2021). A site's number counts its element's sites in the structure's order.", "The isomer shift is against CaSnO₃ or SnO₂, from the density at the nucleus by a straight line that is fitted to the measured shifts of 27 sites. How well it ranks similar crystals hasn't been tested.", "Spin–orbit coupling is left out, which can move the gradients at and beside Pt and Sn. In our tests it moved some heavy elements' by next to nothing, and Bi's in Bi₂Se₃ by over half.", "Where the asymmetry is near 1, the signs and Vzz's axis say little."], "structure": {"cell": {"a": 11.783, "b": 4.361, "c": 7.561, "beta": 89.99}, "sites": [["Sr", "2a", 0, 0, 0], ["Sr", "2a", 0.1216, 0, 0.4812], ["Pt", "2a", 0.2685, 0, 0.0116], ["Pt", "2a", 0.8405, 0, 0.4988], ["Ga", "2a", 0.7298, 0, 0.1963], ["Sn", "2a", 0.4, 0, 0.7038], ["Sn", "2a", 0.4078, 0, 0.2997], ["Sn", "2a", 0.7061, 0, 0.8053]], "relaxed_in": "r²SCAN", "starting_structure": "a calculated one from the Open Quantum Materials Database"}, "values": {"sites": {"Sn1": {"isomer_shift_mm_per_s": 2.08, "quadrupole_splitting_mm_per_s": -1.05, "Vzz_1e21_V_per_m2": 12.6, "asymmetry": 0.26, "Vzz_axis": "at 82° to its shortest bond (to Pt)"}, "Sn2": {"isomer_shift_mm_per_s": 1.95, "quadrupole_splitting_mm_per_s": -0.45, "Vzz_1e21_V_per_m2": 4.79, "asymmetry": 0.95, "Vzz_axis": "at 49° to its shortest bond (to Pt)"}, "Sn3": {"isomer_shift_mm_per_s": 2.02, "quadrupole_splitting_mm_per_s": -0.87, "Vzz_1e21_V_per_m2": 10.2, "asymmetry": 0.38, "Vzz_axis": "at 79° to its shortest bond (to Pt)"}}, "mean_isomer_shift_mm_per_s": 2.02}, "ground_state": {"method": "r²SCAN", "program": "dft", "energy_above_hull_meV_per_atom": 28, "magnetic_order": "none"}, "notes_on_the_results": {"notes": ["By Löwdin's projections, Sn1's valence shell holds 1.42 s and 2.68 p electrons, of which the p orbital along the axis of Vzz holds 0.80 electrons, and the two across it 0.94 each on average; Sn2's valence shell holds 1.34 s and 2.71 p electrons, of which the p orbital along the axis of Vzz holds 0.87 electrons, and the two across it 0.92 each on average; Sn3's valence shell holds 1.38 s and 2.70 p electrons, of which the p orbital along the axis of Vzz holds 0.82 electrons, and the two across it 0.94 each on average. These counts move charge from anions to cations, so they compare only between sites with like neighbours, and to about 0.03 electron. In our tests an imbalance of under 0.2 electron followed the gradient poorly. In a few test crystals an s electron was worth about +3.6 mm/s of shift, and a p electron −0.4."]}, "run_times": {"this_property": ["r²SCAN single point with electric field gradients, 2 runs (8 atoms): 25 s (960 k-points) and 51 s (2,058 k-points) on 16 vCPUs (AMD EPYC).", "r²SCAN single point (8 atoms, 540 k-points): 22 s on 16 vCPUs (AMD EPYC).", "Together these used 26 vCPU-minutes."]}}